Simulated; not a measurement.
{"material": "amorphous SiO₂/largely crystalline HfO₂ with an oxide layer of 75% Sc and 25% Be", "family": "dipole layers between amorphous silica and largely crystalline hafnia", "design": {"dopant": "Be", "codopant": "Sc", "share": 75}, "added_cations_1e14_per_cm2": {"Be": 1.81, "Sc": 5.44}, "method": "Learned potentials made this structure. NEP89 quenched the two films, and PET-MAD relaxed them, and then, with every mass set to 25 u, melted the middle of the stack at 5000 K, held it at 3200 K for 4.5 ps, cooled it to 1400 K in 9 ps and then to 100 K, and relaxed it. r²SCAN at 500 eV (PAW, Γ point, dipole correction) then relaxed it for up to 12 steps, towards 0.12 eV/Å. Atoms tagged 0 stayed where the potentials put them, and those tagged 2 moved as one body. The undoped stacks' and crystalline oxides' values were calculated beforehand in the DFT code, with the same PAW files. A threshold shift is the vacuum step of a blank, which is the same stack with a layer of HfO₂, less this stack's.", "check_against_measurements": "This method missed its check: for six elements, differences between mean shifts were 0.32 V off, where 0.25 was allowed and predicting no change gives 0.44. That supports a large change's direction, and not its size. The other quantities are unchecked. No measured shift was compared for Be. Measured with Sc alone, in other stacks: −0.05 V for a whole film of its oxide, with fixed charge taken out (Adachi et al., ECS Transactions 11(4), 157, 2007).", "limits": "There is no silicon channel, gate metal or fixed charge, and the layer was put at the interface by hand. The potentials have no explicit long-range electrostatics. PET-MAD's energies favour large dipoles more than r²SCAN's do, so it probably exaggerates differences between layers. The slab's free faces can set its gap. The melt's height is fixed by an assumed volume for each oxide, which the added thickness mostly repeats.", "note": "This is one small glass. Its step scatters from glass to glass by 0.6 to 1.2 V, depending on the layer, so only the mean of many is a prediction. A state's shares are as the DFT code divides it among the atoms, and another division would give other shares.", "zero_of_the_shifts": "The blank only adds HfO₂ to HfO₂, which should shift nothing, yet its vacuum step lies 0.26 ± 0.05 V from that of the stack with no layer, for an unknown cause. So the zero of these shifts is unsure by about that much, and those from the blank were mostly more negative than the measured ones. This layer's mean shift is negative from the blank and positive from the stack with no layer, so the calculation doesn't show which way it moves a threshold.", "threshold_shift_of_all_cells_V": {"mean": -0.103, "standard_error": 0.061, "cells": 128, "mean_from_the_stack_with_no_layer": 0.162}, "r2SCAN": {"vacuum_step_hafnia_less_silica_eV": -2.21, "slab_gap_eV": 4.207, "highest_filled_state_shares": {"O": 0.95, "Si": 0.01, "Hf": 0.02, "Be": 0.01, "Sc": 0.01}, "lowest_empty_state_shares": {"O": 0.4, "Si": 0.0, "Hf": 0.6, "Be": 0.0, "Sc": 0.01}, "threshold_shift_V": 0.748, "largest_force_left_eV_per_angstrom": 0.112, "dopants": {"Be": {"effective_coordination_number": 2.92, "oxygen_bond_angstrom": 1.56, "share_of_its_oxygens_on_Si": 0.5, "share_of_its_oxygens_on_Hf": 0.5}, "Sc": {"effective_coordination_number": 5.21, "oxygen_bond_angstrom": 2.093, "share_of_its_oxygens_on_Si": 0.41, "share_of_its_oxygens_on_Hf": 0.74}}, "Si_O_Si_bridges": 41, "oxygens_on_one_Si": 14, "O_O_bonds": 0}, "structure_from_the_learned_potentials": {"cell_angstrom": [10.5, 10.5, 28.0], "elements": "O Si O O O O O O O O O O O Si Si Si O O Si Si O O O O Si Si O Si Si O Si O Si O O O O Si O Si Si O O O Si O O O O O Si O O O O O O O Si O Si O Si O O Si Si Si Si O O O Hf O O Hf Hf O O O O O O O O O O O O Hf O O O Hf O Hf O O O O O O Hf O Hf O O Hf Hf Hf O O Hf O O O Hf Hf O O O O Hf O Hf Hf O Hf O Hf O Hf O O Hf Hf O O O Hf O O O Hf O O O Be Sc Sc Be O O Sc Sc O O Sc Sc O O O O", "tags": "0110011100010000110011011111000110010011100000101001011000011110001100111112112222211121222111121121222111221121222211221121212211222112221112121111111111111111111", "positions_angstrom": [[9.02, 7.674, 5.894], [8.141, 7.541, 12.047], [2.938, 7.491, 10.565], [6.569, 7.898, 8.504], [5.704, 0.952, 7.545], [1.431, 4.278, 17.005], [4.284, 5.994, 12.599], [2.665, 1.917, 9.233], [7.184, 9.766, 5.956], [5.627, 4.313, 5.328], [6.888, 3.154, 7.212], [1.38, 3.335, 10.997], [9.786, 10.264, 5.853], [10.114, 6.482, 6.232], [3.222, 9.884, 6.174], [6.782, 3.162, 5.584], [8.983, 6.505, 12.997], [10.368, 5.084, 14.86], [4.653, 4.762, 6.593], [9.652, 3.538, 5.868], [5.428, 6.162, 10.078], [0.93, 5.935, 10.574], [3.261, 10.345, 7.726], [5.915, 2.729, 9.564], [5.567, 5.912, 11.662], [2.275, 6.311, 9.675], [2.054, 9.949, 10.099], [9.257, 5.008, 13.643], [9.175, 4.836, 8.49], [6.327, 1.685, 5.094], [5.993, 0.391, 6.021], [7.188, 9.972, 10.122], [2.893, 9.01, 11.199], [0.166, 2.249, 5.727], [3.303, 5.57, 6.169], [10.055, 4.295, 12.431], [5.41, 5.811, 7.559], [2.508, 6.942, 6.586], [4.39, 9.607, 11.344], [5.583, 3.041, 11.101], [7.772, 8.766, 9.257], [2.224, 7.022, 8.178], [3.272, 8.268, 6.093], [9.987, 6.098, 7.824], [8.67, 9.215, 6.384], [1.891, 0.118, 5.552], [6.61, 7.028, 12.217], [4.352, 3.371, 7.43], [6.283, 1.856, 11.961], [10.084, 5.055, 5.421], [0.534, 0.724, 6.256], [9.643, 4.234, 9.89], [1.067, 7.062, 5.874], [2.22, 8.962, 12.696], [6.228, 4.405, 11.689], [8.748, 9.251, 8.006], [8.274, 3.358, 5.012], [9.363, 3.619, 7.451], [5.638, 2.512, 8.018], [3.972, 3.065, 11.206], [3.416, 1.394, 16.63], [9.469, 6.598, 17.75], [0.266, 4.497, 11.001], [4.597, 10.316, 5.454], [0.81, 0.624, 7.885], [6.348, 6.304, 8.759], [2.748, 3.26, 10.148], [1.065, 4.095, 15.405], [2.168, 0.381, 8.775], [7.698, 5.417, 8.754], [8.466, 7.744, 10.444], [2.918, 4.782, 9.484], [0.432, 7.872, 16.959], [0.048, 9.145, 15.048], [7.344, 8.907, 19.279], [2.025, 0.889, 22.555], [1.84, 10.206, 18.887], [0.322, 3.997, 19.314], [3.774, 7.288, 22.987], [3.774, 10.094, 22.928], [7.273, 10.096, 22.935], [7.276, 2.038, 22.986], [3.775, 4.845, 22.933], [7.185, 0.856, 18.716], [4.384, 5.934, 15.689], [1.705, 6.777, 18.099], [9.015, 4.892, 20.979], [7.942, 4.12, 14.124], [9.023, 7.613, 21.171], [9.024, 0.891, 22.558], [5.523, 10.14, 20.974], [9.153, 9.031, 17.234], [7.094, 6.166, 18.726], [5.578, 9.941, 18.852], [6.611, 1.64, 15.869], [2.025, 6.139, 22.56], [7.27, 3.614, 19.359], [4.045, 6.106, 18.446], [9.014, 10.14, 20.973], [8.8, 1.182, 14.306], [7.272, 4.847, 22.941], [5.524, 4.891, 20.978], [5.526, 0.89, 22.559], [2.184, 1.373, 17.701], [5.507, 4.835, 18.837], [1.843, 7.266, 15.471], [3.774, 2.035, 22.985], [0.275, 3.476, 21.459], [8.714, 9.702, 14.561], [2.209, 4.994, 18.784], [2.022, 4.887, 20.977], [7.193, 9.182, 15.703], [3.776, 8.725, 21.456], [2.025, 2.361, 21.168], [5.525, 7.612, 21.174], [2.022, 10.136, 20.972], [5.303, 9.943, 15.513], [8.882, 5.054, 18.855], [0.272, 10.095, 22.925], [0.275, 7.288, 22.985], [2.007, 9.199, 17.141], [3.695, 2.889, 16.266], [0.275, 8.724, 21.455], [9.015, 3.702, 17.42], [7.275, 3.481, 21.462], [9.048, 10.318, 18.782], [7.276, 7.289, 22.988], [3.775, 3.476, 21.459], [0.16, 1.006, 19.113], [7.417, 2.444, 17.49], [0.276, 2.036, 22.984], [9.023, 6.142, 22.562], [5.527, 2.363, 21.173], [7.401, 6.504, 15.805], [7.542, 7.674, 17.324], [5.526, 6.14, 22.563], [9.025, 2.364, 21.171], [0.273, 4.846, 22.93], [5.471, 8.512, 17.386], [6.783, 2.228, 13.988], [3.778, 3.721, 19.336], [2.025, 7.61, 21.17], [0.43, 2.575, 15.504], [7.274, 8.73, 21.459], [4.689, 0.563, 17.346], [4.068, 8.482, 14.997], [6.15, 4.049, 17.088], [9.644, 1.725, 15.485], [6.187, 5.092, 15.348], [3.547, 7.442, 16.992], [3.816, 3.577, 14.941], [9.21, 1.266, 16.962], [8.18, 9.014, 12.763], [0.294, 2.528, 17.744], [2.132, 9.275, 14.648], [2.423, 4.336, 14.506], [3.289, 0.461, 15.286], [3.215, 6.347, 14.196], [6.137, 10.248, 11.744], [5.244, 3.488, 14.264], [3.703, 9.285, 19.353], [6.083, 0.195, 13.809], [0.257, 8.951, 19.248]]}, "structure_after_r2SCAN": {"cell_angstrom": [10.5, 10.5, 28.0], "elements": "O Si O O O O O O O O O O O Si Si Si O O Si Si O O O O Si Si O Si Si O Si O Si O O O O Si O Si Si O O O Si O O O O O Si O O O O O O O Si O Si O Si O O Si Si Si Si O O O Hf O O Hf Hf O O O O O O O O O O O O Hf O O O Hf O Hf O O O O O O Hf O Hf O O Hf Hf Hf O O Hf O O O Hf Hf O O O O Hf O Hf Hf O Hf O Hf O Hf O O Hf Hf O O O Hf O O O Hf O O O Be Sc Sc Be O O Sc Sc O O Sc Sc O O O O", "tags": "0110011100010000110011011111000110010011100000101001011000011110001100111112112222211121222111121121222111221121222211221121212211222112221112121111111111111111111", "positions_angstrom": [[9.02, 7.674, 5.894], [8.188, 7.72, 11.988], [3.013, 7.468, 10.526], [6.569, 7.898, 8.504], [5.704, 0.952, 7.545], [1.46, 4.618, 16.807], [4.4, 6.125, 12.612], [2.674, 1.903, 9.268], [7.184, 9.766, 5.956], [5.627, 4.313, 5.328], [6.888, 3.154, 7.212], [1.388, 3.361, 11.012], [9.786, 10.264, 5.853], [10.114, 6.482, 6.232], [3.222, 9.884, 6.174], [6.782, 3.162, 5.584], [9.086, 6.72, 12.896], [10.369, 5.41, 14.775], [4.653, 4.762, 6.593], [9.652, 3.538, 5.868], [5.42, 6.203, 10.068], [0.957, 5.961, 10.562], [3.261, 10.345, 7.726], [5.92, 2.814, 9.535], [5.643, 6.012, 11.641], [2.295, 6.308, 9.651], [2.056, 9.924, 10.089], [9.278, 5.241, 13.569], [9.175, 4.836, 8.49], [6.327, 1.685, 5.094], [5.993, 0.391, 6.021], [7.149, 10.027, 10.049], [2.943, 8.982, 11.145], [0.166, 2.249, 5.727], [3.303, 5.57, 6.169], [10.063, 4.41, 12.425], [5.41, 5.811, 7.559], [2.508, 6.942, 6.586], [4.406, 9.644, 11.31], [5.592, 3.163, 11.051], [7.753, 8.804, 9.225], [2.224, 7.022, 8.178], [3.272, 8.268, 6.093], [9.987, 6.098, 7.824], [8.67, 9.215, 6.384], [1.891, 0.118, 5.552], [6.686, 7.133, 12.178], [4.352, 3.371, 7.43], [6.33, 1.981, 11.861], [10.084, 5.055, 5.421], [0.534, 0.724, 6.256], [9.662, 4.247, 9.889], [1.067, 7.062, 5.874], [2.304, 8.81, 12.656], [6.295, 4.498, 11.642], [8.748, 9.251, 8.006], [8.274, 3.358, 5.012], [9.363, 3.619, 7.451], [5.638, 2.512, 8.018], [3.988, 3.154, 11.194], [3.395, 1.76, 16.391], [9.44, 6.977, 17.535], [0.282, 4.535, 10.993], [4.597, 10.316, 5.454], [0.81, 0.624, 7.885], [6.348, 6.304, 8.759], [2.745, 3.274, 10.142], [1.101, 4.425, 15.214], [2.168, 0.381, 8.775], [7.698, 5.417, 8.754], [8.514, 7.852, 10.396], [2.907, 4.774, 9.443], [0.418, 8.232, 16.777], [0.049, 9.508, 14.836], [7.348, 9.29, 19.039], [2.016, 1.294, 22.31], [1.837, 10.585, 18.64], [0.306, 4.377, 19.085], [3.765, 7.693, 22.742], [3.765, 10.5, 22.683], [7.264, 10.502, 22.69], [7.267, 2.443, 22.741], [3.766, 5.25, 22.688], [7.172, 1.232, 18.476], [4.308, 6.302, 15.48], [1.692, 7.152, 17.922], [9.006, 5.297, 20.734], [7.941, 4.397, 14.04], [9.015, 8.018, 20.926], [9.015, 1.296, 22.313], [5.514, 10.545, 20.729], [9.133, 9.417, 16.954], [7.073, 6.521, 18.501], [5.565, 10.319, 18.623], [6.59, 1.926, 15.68], [2.016, 6.545, 22.315], [7.263, 3.98, 19.116], [4.036, 6.463, 18.235], [9.005, 10.546, 20.728], [8.807, 1.507, 14.115], [7.264, 5.253, 22.696], [5.515, 5.297, 20.733], [5.517, 1.295, 22.314], [2.172, 1.742, 17.472], [5.498, 5.191, 18.586], [1.806, 7.605, 15.32], [3.766, 2.441, 22.74], [0.266, 3.881, 21.214], [8.688, 10.034, 14.437], [2.21, 5.368, 18.565], [2.013, 5.292, 20.732], [7.152, 9.467, 15.531], [3.768, 9.13, 21.212], [2.017, 2.766, 20.923], [5.516, 8.018, 20.929], [2.013, 10.541, 20.727], [5.289, 10.27, 15.354], [8.871, 5.416, 18.612], [0.264, 10.5, 22.68], [0.267, 7.693, 22.74], [2.001, 9.581, 16.892], [3.654, 3.25, 16.008], [0.266, 9.13, 21.21], [9.01, 4.07, 17.184], [7.266, 3.886, 21.217], [9.032, 10.7, 18.522], [7.267, 7.694, 22.743], [3.766, 3.882, 21.214], [0.145, 1.381, 18.889], [7.405, 2.819, 17.25], [0.268, 2.441, 22.739], [9.014, 6.547, 22.318], [5.518, 2.768, 20.928], [7.346, 6.816, 15.615], [7.523, 8.017, 17.101], [5.517, 6.546, 22.318], [9.016, 2.77, 20.926], [0.265, 5.251, 22.686], [5.441, 8.874, 17.198], [6.806, 2.531, 13.817], [3.775, 4.08, 19.102], [2.016, 8.015, 20.925], [0.464, 2.904, 15.298], [7.265, 9.135, 21.214], [4.655, 0.946, 17.147], [4.038, 8.823, 14.854], [6.118, 4.396, 16.84], [9.678, 2.057, 15.266], [6.087, 5.456, 15.079], [3.53, 7.787, 16.782], [3.79, 3.921, 14.672], [9.208, 1.627, 16.739], [8.173, 9.204, 12.684], [0.29, 2.897, 17.527], [2.113, 9.605, 14.518], [2.404, 4.696, 14.263], [3.272, 0.81, 15.06], [3.139, 6.785, 13.952], [6.145, 10.373, 11.667], [5.237, 3.763, 14.07], [3.688, 9.668, 19.123], [6.135, 0.428, 13.68], [0.245, 9.333, 18.984]]}, "run_times": ["melt and quench of 2 cells with the learned potential PET-MAD, 64 runs (163 atoms): 2,626 to 5,977 s each on 4 vCPUs (AMD EPYC, Intel Xeon).", "r²SCAN relaxation, 128 runs (163 atoms): 97 to 1,027 s each on 16 vCPUs (AMD EPYC, Intel Xeon).", "HSE06 single point, 4 runs (163 atoms): 608 to 987 s each on 16 vCPUs (AMD EPYC, Intel Xeon)."]}